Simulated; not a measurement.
{"formula": "NiPdPt2", "space_group": "P4/mmm", "property": "optical response and colour of a metal", "method": {"name": "r²SCAN", "program": "dft", "known_error": "In our tests on 21 metals, its reflectance near 633 nm missed the measured one by 4 percentage points in the median, but by 19 to 28 in copper, TiN and AuAl₂, and in an earlier test by 38 in VN."}, "notes": ["The spectrum is that of independent particles, without local fields or spin–orbit coupling. The free electrons' damping isn't calculated, but taken as 0.1 eV. The transitions between bands are smeared by 0.1 eV, and their lifetimes, which would smooth peaks and dips, are left out.", "A reflectance is a flat surface's at normal incidence, and the colour is that of its mirror reflection in daylight. They and ε are means over polarisations. The film is free-standing and has that mean ε, and the sunlight is AM1.5G. The sphere is far smaller than the wavelength, and a value for a range is a mean over photon energy.", "These are the figures of the magnetic order that is given, and can change much with that order. The plasma energy and colour can be far off if the moments are false.", "The lowest plasmon is taken as the first energy at which ε₁ rises through zero with an ε₂ under 2, or under 5 if that zero is sharp. The strongest peak of energy loss can lie far higher. Over 8 eV ε₁ often grazes zero, so the plasmon can be many eV wide, and another zero could have counted. Its energy hasn't been tested against measurement.", "The remaining notes are on the crystal's structure and ground state.", "r²SCAN can give a metal moments that are too large, or that the real one lacks, and can choose the wrong order."], "values": {"unscreened_plasma_energy_of_free_electrons_eV": 6.98, "least_unscreened_plasma_energy_over_polarisations_eV": 6.09, "polarisation_of_plasmon_and_onset": "across c", "lowest_plasmon_eV": 23.3, "interband_onset_eV": null, "reflectance_percent": {"450 nm": 64, "550 nm": 71, "633 nm": 75, "650 nm": 75}, "permittivity_at_633_nm": {"ε1": -19, "ε2": 21}, "interband_ε2": {"0.5 eV": 127, "0.75 eV": 79, "1 eV": 46, "1.25 eV": 32, "1.5 eV": 28, "2 eV": 20, "3 eV": 11, "5 eV": 4.8}, "plasmonic_quality_−ε1/ε2_at_633_nm": 0.92, "colour_CIELAB": {"L*": 88, "a*": 1, "b*": 5, "C*": 5}, "sunlight_absorbed_by_an_opaque_piece_percent": 24, "daylight_through_a_10_nm_film_percent": 21, "width_of_hyperbolic_range_eV": 0.0, "absorption_of_a_small_sphere_in_water_um2_per_um3": {"400 to 700 nm": 14, "700 to 1350 nm": 2.5}, "mean_interband_ε2_from_800_to_2500_nm": 56}, "structure": {"cell": {"a": 2.739, "c": 7.534}, "sites": [["Ni", "1a", 0, 0, 0], ["Pd", "1b", 0, 0, 0.5], ["Pt", "2h", 0.5, 0.5, 0.2294]], "relaxed_in": "r²SCAN", "starting_structure": "a calculated one from the Alexandria database"}, "ground_state": {"method": "r²SCAN", "program": "dft", "energy_above_hull_meV_per_atom": 0, "magnetic_order": "ferromagnetic"}, "notes_on_the_results": {"notes": ["The free electrons' plasma energy is 6.98 eV (7.4 across c and 6.1 along c). The plasmon is given for light polarised across c, where the crystal conducts best. That polarisation's ε₁ first rises through zero at 7.83 eV, but with an ε₂ of 3.0 that is too damped to count as a plasmon. With such a loss a zero counts only if its width is under a fifth of its energy, and this one's width is 4.85 eV. The lowest zero that is sharp, or has little loss, is the plasmon at 23.30 eV.", "For light polarised across c, the ε₂ of the transitions between bands is already over 1 at 0.3 eV, the lowest energy that is looked at, so no onset is given. A clear window, in which it stays under 1 just above the plasmon, is looked for only where the plasmon lies under 5 eV.", "At 633 nm, depending on the polarisation, it reflects 76% across c and 73% along c, a contrast of 3 points.", "The absorption of a small sphere of it in water has no strong, clear peak between 0.5 and 5 eV, but rises to 109 μm² per μm³ by 5 eV. The sphere's plasmon needs ε₁ near −3.5 and a small ε₂.", "From 7.06 eV to 7.83 eV, ε₁ is negative for one polarisation and positive for another. But to count as hyperbolic it has to be larger in size than ε₂ in both, and no such range is 0.05 eV wide. Within that stretch it comes nearest at 7.52 eV, where ε is −0.40 + 3.2i across c and 0.39 + 3.1i along c."]}, "run_times": {"this_property": ["r²SCAN single point with independent-particle optics (4 atoms, 4,624 k-points, 2,312-point k-mesh for the optics, 78 bands, k·p interpolation between the k-points, spin-polarised): 2.5 min on 4 vCPUs (AMD EPYC)."]}}